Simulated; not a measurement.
{"formula": "Ba2CaBi2", "space_group": "Cmc2_1", "property": "point defect", "of": {"defect": "O on Bi's site", "site": ["Bi", "4a", 0, 0.1762, 0.7428]}, "method": {"name": "HSE06 supercell at one k-point, with the atoms held where r²SCAN+rVV10 left them after a search in PBEsol, and corrected for its size", "program": "VASP 6.6.1, with our DFT code for the band gap and the permittivities, and pydefect 0.10.1 for the correction"}, "notes": ["Charges from +1 to −1 were calculated, in a supercell of 50 atoms whose images lie 13.2 Å apart. There, at one mean-value k-point, away from Γ, VASP relaxed twelve defect structures with PBEsol, and then, with r²SCAN+rVV10, the best at each charge that the defect held. A relaxation stops, often at its first step in the second functional, once it is predicted to gain under 4 meV more in the first or 8 meV in the second, and that gain is counted. One that runs out of steps may have up to 50 meV left. The size correction (after Kumagai and Oba) uses a static permittivity of 14.4 to 15.3 by axis. Of two sites it is on the one that is lowest at a charge of +1, by 0.84 eV in PBEsol. Its other charges were started only there, and on another site its levels may differ.", "The remaining notes are on the crystal's structure and ground state.", "Without spin–orbit coupling, the gap in r²SCAN+rVV10 of a compound of Pb, Bi or Po can be far wider than the real one, as it is in PbTe and Bi₂Te₃.", "With spin–orbit coupling a gap in r²SCAN+rVV10 is usually too narrow, so it needn't be nearer the real one than the gap without."], "caution": "Some of these results are doubtful; see the notes after them.", "values": {"host_band_gap_eV": 1.36, "stable_charges": [1, 0], "transition_levels": [{"charges": "+1/0", "above_valence_band_eV": 1.09, "below_conduction_band_eV": 0.27}]}, "structure": {"cell": {"a": 5.169, "b": 19.292, "c": 8.694}, "sites": [["Ba", "4a", 0, 0.0361, 0], ["Ba", "4a", 0, 0.2018, 0.3338], ["Ca", "4a", 0, 0.404, 0.1521], ["Bi", "4a", 0, 0.1762, 0.7428], ["Bi", "4a", 0, 0.438, 0.7903]], "relaxed_in": "r²SCAN+rVV10", "starting_structure": "a calculated one from the Alexandria database"}, "ground_state": {"method": "r²SCAN+rVV10", "program": "our DFT code", "energy_above_hull_meV_per_atom": 1, "magnetic_order": "none"}, "notes_on_the_results": {"notes": ["VASP then ran HSE06 on three of the defect's structures and on the perfect cell, with the atoms held. Those are the states that were stable in r²SCAN or might become so, and the hybrid hasn't tested any other charge. The valence-band top is the perfect cell's highest level, moved by r²SCAN's step from its k-point to the true top, and the gap of 1.4 eV is HSE06's by our DFT code. These values leave out spin–orbit coupling, which narrows the ground state's gap by 0.37 eV.", "As the Fermi level rises through the gap, the defect's charge goes from +1 to 0. (+1/0) lies 1.09 eV above the valence-band top and 0.27 eV below the conduction-band bottom. No negative state was found to be stable in the gap (though the crossing (0/−1) lies only 0.28 eV inside the conduction band).", "Counting from the valence-band top, the study from r²SCAN+rVV10's energies, in the same gap, has (+1/0) at 0.98 eV.", "At a charge of +1, it has 2 Ca at 2.17 Å and 2 Ba at 2.57 to 3.02 Å, where Bi had 2 Ca at 3.11 Å and 4 Ba at 3.51 to 3.59 Å (of which 3 Ba are now 4.67 to 5.20 Å away), and lies 1.7 Å off the site, and one Ba atom has moved 1.0 Å away from the defect's site. At a charge of 0, with one unpaired electron and 45% of the atoms' spin on two Ba, one O and one Ca, it has 2 Ca at 2.17 Å and 2 Ba at 2.56 to 2.70 Å, where Bi had 2 Ca at 3.11 Å and 4 Ba at 3.51 to 3.59 Å (of which 3 Ba are now 4.59 to 5.32 Å away), and lies 2.0 Å off the site, and one Ba atom has moved 0.8 Å away from the defect's site.", "At a charge of 0 it has moved so far that it is really an interstitial beside a vacancy. Only the nearest neighbours are listed, so longer bonds may be left out."], "on_the_method": {"known_error": "Twenty donors' levels were 0.13 eV from measured ones on average, but the eight deeper than 0.1 eV were 0.3 off and the worst 1.2."}}, "run_times": {"this_property": ["Our DFT code, r²SCAN single point, 2 runs (10 atoms): 14 s (24 k-points) and 33 s (120 k-points) on 4 vCPUs (AMD EPYC).", "Our DFT code, r²SCAN single point with band energies, 2 runs (10 atoms, 24 k-points): 16 s (bands at 8 k-points) and 36 s (bands at 49 k-points) on 4 vCPUs (AMD EPYC).", "Our DFT code, HSE06 single point with band energies (10 atoms, 48 k-points, bands at 1 k-point): 1.8 min on 32 vCPUs (AMD EPYC).", "Our DFT code, r²SCAN single point with band energies (10 atoms, 48 k-points, bands at 4 k-points): 19 s on 4 vCPUs (AMD EPYC).", "Our DFT code, r²SCAN DFPT Γ-point phonons, permittivity and Born charges with their ground state (10 atoms, 48 k-points, 324-point k-mesh for the density and further k-points of its own for the field's response): 2.6 min on 16 vCPUs (AMD EPYC).", "pydefect, finite-size charge corrections, 13 runs: 2 to 3 s each on 4 vCPUs, summing to 28 s.", "Its runs, timed or not, include those on the perfect crystal, and the semilocal search for the defect's structures."]}}